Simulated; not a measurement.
{"material": "amorphous Ga₁₅Sb₁₀Te₇₅", "family": "chalcogenide glasses", "design": {"Ge": 0, "As": 0, "Sb": 10, "Si": 0, "Ga": 15, "chalcogens": {"Te": 100}}, "nominal_atomic_percent": {"Ga": 15, "Sb": 10, "Te": 75.0}, "method": "One small cell of this glass, which a learned potential quenched from the melt. r²SCAN-D3 in the DFT code relaxed the atoms without spin, in a cell whose volume the potential had set, and HSE06 was run on the result. A gap lies between a cell's highest filled and lowest empty levels at Γ. The gap without tail states leaves about four orbitals per hundred atoms out of each band. The formation energy is from the elements' crystals, with no correction. The quench is many orders of magnitude faster than any real melt's, and the glass has no hydrogen or pores, so a deposited film may be denser or lighter. This composition may crystallise or unmix when it is really melted. In tests r²SCAN-D3 lowered the potential's resting cells by 20 to 75 meV/atom, so the potential's structures are approximate. No glass with Sb and without Ge was compared with measurements. In such selenides this potential has given Sb four Se at 2.72 Å, where measured Ge–Ga–Sb–Se glasses have three at 2.58 Å, so this network may be its artefact.", "check_against_measurements": "None of these values has been checked against measurements.", "atoms_in_the_cell": {"Ga": 12, "Sb": 8, "Te": 60}, "shows_crystalline_order": false, "formation_energy_ev_per_atom": -0.072, "r2scan_gap_ev": 0.615, "r2scan_gap_without_tail_states_ev": 0.924, "hse06_gap_ev": 0.851, "hse06_gap_without_tail_states_ev": 1.217, "relaxation": {"converged": true, "steps": 32, "energy_change_ev": -3.498, "largest_force_left_ev_per_angstrom": 0.049}, "structure_from_the_learned_potential": {"cubic_cell_side_angstrom": 14.059, "positions_angstrom": {"Ga": [[1.186, 0.76, 6.247], [13.752, 8.404, 4.852], [7.778, 9.334, 7.686], [13.661, 9.472, 9.006], [10.009, 12.104, 8.474], [12.909, 11.509, 1.587], [10.386, 9.028, 2.704], [2.341, 7.199, 7.561], [13.605, 1.229, 0.74], [13.019, 2.735, 4.333], [2.422, 11.091, 6.906], [2.012, 3.7, 9.328]], "Sb": [[7.527, 11.592, 3.253], [9.741, 3.529, 0.994], [6.167, 5.497, 1.395], [13.574, 6.789, 11.441], [5.172, 11.023, 13.87], [8.108, 6.271, 11.944], [8.876, 2.034, 8.94], [6.671, 5.124, 8.31]], "Te": [[0.069, 6.466, 6.549], [13.89, 10.557, 6.533], [10.349, 8.909, 14.026], [4.804, 11.28, 2.582], [8.746, 11.929, 10.751], [1.41, 3.149, 5.206], [3.401, 7.258, 13.598], [4.959, 6.629, 3.8], [13.144, 9.448, 13.972], [10.367, 9.795, 7.132], [8.392, 11.717, 0.387], [11.396, 1.958, 7.553], [7.885, 8.839, 3.482], [2.331, 6.03, 3.376], [6.607, 11.419, 6.426], [10.898, 6.119, 13.28], [2.581, 11.735, 9.46], [5.128, 12.659, 9.56], [11.702, 3.033, 11.943], [12.966, 0.192, 5.015], [13.113, 11.325, 10.833], [5.748, 2.499, 10.37], [3.48, 3.734, 11.494], [3.891, 8.99, 6.48], [9.936, 0.881, 11.377], [6.998, 7.937, 0.052], [12.812, 3.519, 1.827], [12.351, 13.208, 8.965], [5.096, 2.458, 5.094], [3.542, 4.85, 7.484], [11.434, 8.078, 9.12], [11.26, 11.275, 3.602], [8.55, 13.406, 6.733], [8.954, 1.251, 2.597], [1.701, 0.65, 2.112], [7.58, 3.218, 5.929], [11.19, 4.051, 5.722], [4.351, 13.696, 13.31], [8.636, 5.375, 2.794], [9.388, 4.852, 9.42], [7.515, 0.308, 0.403], [7.356, 9.405, 10.273], [11.781, 13.482, 0.344], [13.615, 4.708, 9.529], [7.484, 7.065, 6.423], [1.753, 12.942, 12.686], [2.817, 3.209, 1.366], [2.505, 9.973, 13.35], [3.143, 13.208, 5.566], [1.739, 8.153, 9.955], [0.09, 1.588, 12.249], [4.768, 1.012, 8.171], [1.222, 1.189, 8.842], [1.214, 11.796, 2.646], [7.383, 3.745, 13.095], [5.319, 2.438, 2.287], [5.587, 6.883, 10.371], [1.519, 8.763, 3.051], [11.731, 7.108, 3.767], [1.158, 5.663, 13.517]]}}, "structure_relaxed_by_dft": {"cubic_cell_side_angstrom": 14.059, "positions_angstrom": {"Ga": [[1.459, 0.752, 6.511], [13.951, 8.446, 4.767], [7.651, 9.111, 7.542], [13.396, 9.561, 8.726], [9.764, 12.116, 8.198], [13.036, 11.587, 1.33], [10.381, 9.11, 2.646], [2.282, 7.165, 7.774], [13.707, 1.399, 1.181], [13.116, 2.906, 4.62], [2.43, 11.061, 6.862], [1.607, 3.485, 9.657]], "Sb": [[7.966, 11.952, 2.953], [9.775, 3.476, 1.092], [6.307, 5.622, 1.558], [13.32, 7.045, 11.367], [5.411, 10.894, 13.994], [8.095, 6.221, 11.93], [8.897, 1.858, 8.637], [6.802, 4.978, 8.141]], "Te": [[0.259, 6.41, 6.381], [13.918, 10.637, 6.311], [10.36, 8.83, 14.005], [4.985, 11.895, 2.487], [8.57, 12.348, 10.529], [1.498, 3.233, 5.672], [3.376, 7.171, 13.001], [4.777, 6.146, 4.939], [13.116, 9.446, 13.851], [10.139, 9.818, 6.89], [8.473, 11.968, 0.07], [11.655, 1.956, 7.755], [7.87, 9.175, 3.411], [2.041, 5.665, 3.686], [6.233, 11.135, 6.626], [10.927, 5.853, 13.16], [2.473, 11.62, 9.478], [5.145, 12.298, 9.596], [11.863, 3.329, 11.867], [13.242, 0.254, 5.05], [12.829, 11.438, 10.485], [5.487, 2.355, 10.666], [2.996, 3.222, 11.962], [3.909, 8.88, 6.585], [9.887, 0.761, 11.042], [6.928, 7.933, 13.937], [12.781, 3.672, 2.062], [12.175, 13.125, 8.355], [5.193, 3.251, 5.123], [3.428, 4.91, 8.441], [11.372, 7.908, 8.475], [11.169, 11.571, 3.156], [8.257, 13.052, 6.224], [8.369, 1.467, 2.836], [1.297, 0.453, 2.995], [8.179, 3.145, 5.493], [11.071, 4.01, 5.854], [4.584, 13.388, 12.634], [8.909, 5.582, 2.708], [9.274, 4.609, 9.416], [7.747, 0.599, 0.081], [7.428, 8.959, 10.153], [12.347, 13.699, 13.879], [13.174, 4.672, 9.737], [7.574, 6.855, 6.171], [1.943, 12.769, 12.777], [2.884, 3.806, 1.667], [2.615, 9.781, 13.711], [3.37, 13.221, 5.701], [1.407, 8.381, 9.954], [0.711, 1.396, 12.738], [5.03, 0.892, 8.432], [1.168, 0.973, 9.088], [1.344, 11.648, 2.51], [7.074, 3.932, 13.456], [5.428, 2.502, 2.424], [5.54, 6.809, 9.982], [1.837, 8.566, 3.034], [11.768, 7.351, 3.887], [0.894, 5.962, 13.439]]}}, "run_times": ["a learned potential's quench at 0.5 K/ps in LAMMPS, 4 melts to a run, 4 runs (400 atoms): 6,048 to 6,123 s each on 4 vCPUs (AMD EPYC).", "a learned potential's quench of 6 small cells in LAMMPS (80 atoms): 188 s on 4 vCPUs (AMD EPYC).", "r²SCAN-D3 relaxation, 6 runs (80 atoms): 252 to 566 s each on 16 vCPUs (AMD EPYC, Intel Xeon).", "r²SCAN-D3 single point, 6 runs (80 atoms): 11 to 28 s each on 16 vCPUs (AMD EPYC, Intel Xeon).", "HSE06 single point, 6 runs (80 atoms): 36 to 145 s each on 16 vCPUs (AMD EPYC, Intel Xeon)."]}